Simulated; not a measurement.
{"formula": "La(SeO3)F", "space_group": "P2_1/c", "property": "band gap under pressure", "method": {"name": "r²SCAN, from cells of slightly less and more volume with the shape and atoms relaxed, at 0 K", "program": "dft", "known_error": "In our tests of r²SCAN on nine mostly stiff crystals without moments, the gap's dE/d ln V was on average 1.0 eV from the measured one and its dE/dP 7 meV per GPa, though a soft crystal's error per GPa can be many times that."}, "notes": ["The remaining notes are on the crystal's structure and ground state.", "The gap in r²SCAN is typically 20 to 30% too narrow, by our tests."], "caution": "Some of these results are doubtful; see the notes after them.", "structure": {"cell": {"a": 18.162, "b": 7.155, "c": 8.483, "beta": 96.87}, "sites": [["La", "4e", 0.046, 0.1736, 0.2004], ["La", "4e", 0.1535, 0.6689, 0.1188], ["La", "4e", 0.4506, 0.6804, 0.1865], ["Se", "4e", 0.196, 0.1744, 0.9765], ["Se", "4e", 0.3024, 0.5962, 0.9082], ["Se", "4e", 0.4004, 0.1792, 0.0212], ["O", "4e", 0.1358, 0.141, 0.4736], ["O", "4e", 0.1532, 0.0184, 0.0892], ["O", "4e", 0.1691, 0.1106, 0.7879], ["O", "4e", 0.2298, 0.7466, 0.8769], ["O", "4e", 0.3026, 0.5696, 0.1068], ["O", "4e", 0.3791, 0.735, 0.9124], ["O", "4e", 0.4225, 0.034, 0.1789], ["O", "4e", 0.4401, 0.0879, 0.8688], ["O", "4e", 0.4665, 0.1493, 0.5649], ["F", "4e", 0.0028, 0.648, 0.5818], ["F", "4e", 0.0361, 0.5051, 0.1506], ["F", "4e", 0.0848, 0.7101, 0.8465]], "relaxed_in": "r²SCAN", "starting_structure": "a calculated one from the Materials Project"}, "values": {"gap_slope_with_pressure_meV_per_GPa": 1.5, "gap_slope_with_log_volume_eV": -0.1, "least_direct_gap_slope_with_log_volume_eV": 0.09, "hydrostatic_bulk_modulus_GPa": 62.1}, "ground_state": {"method": "r²SCAN", "program": "dft", "energy_above_hull_meV_per_atom": 4, "band_gap_eV": 4.32, "magnetic_order": "none"}, "notes_on_the_results": {"notes": ["With 2% less and more volume (steps of 0.02 in ln V), and the shape and atoms relaxed, the pressure changes by +1.31 and −1.18 GPa, which is a bulk modulus of 62.1 GPa. Each 1% of volume changes a by 0.40%, b by 0.31% and c by 0.26%, and the angles too.", "The r²SCAN gap changes by −1 meV when squeezed and by −5 meV when stretched, so dE/d ln V is −0.10 eV and dE/dP is 1.5 meV per GPa. The two sides differ, so that slope is rough.", "The least direct gap changes by −6 meV when squeezed and by −2 meV when stretched, so its dE/d ln V is 0.09 eV and its dE/dP is −1.4 meV per GPa. The two sides differ, so that slope is rough.", "A slope of under 1 eV in the volume is within the method's error, so even its sign is unsure.", "The remaining notes are on the crystal's structure and ground state.", "Learned potentials relaxed some other structures of this formula and put them higher, and DFT didn't calculate them, so one may still be lower."]}, "run_times": {"this_property": ["r²SCAN relaxation in a fixed cell, 9 runs (72 atoms, 40 k-points): from 96 s (4 steps) to 3.3 min (6 steps) on 16 vCPUs (Intel Xeon), summing to 22 min.", "r²SCAN single point with band energies, 3 runs (72 atoms, 8 k-points): from 32 s (bands at 34 k-points) to 59 s (bands at 36 k-points) on 16 vCPUs, summing to 2.5 min.", "Together these used 6.5 vCPU-hours."]}}